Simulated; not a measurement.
{"material": "amorphous Bi₆₈Ti₃₂ oxide", "family": "optical oxide films and glasses", "design": {"base": "Bi", "second": "Ti", "second_percent": 32, "third": null, "third_percent": 0, "fourth": null, "fourth_percent": 0}, "nominal_atomic_percent": {"Bi": 25.56, "O": 62.41, "Ti": 12.03}, "method": "One cell of this glass, which learned potentials quenched from the melt and DFT then relaxed. One cell's values scatter about the glass's. Springs kept the hot anions from pairing. So fast a quench leaves more disorder than a real glass has, and the composition may really crystallise or unmix. VASP then calculated the cells in r²SCAN+rVV10 at one k-point, without spin. A cell counts as relaxed if no force is over 0.15 eV/Å. A learned potential proposes how the ions follow a strain or a field, and directions in which it slides are pinned. That can leave one cell's modulus a fifth too high. The moduli are Voigt's averages, an upper bound. Neighbours are counted within 1.32 times the cation's usual distance to its three nearest anions, and their means are over the cations. The mean bond length averages each kind of bond's median. The formation energy is from the elements' crystals and molecules, whose runs had their own cutoff and k-meshes, with no correction. The electrons' responses are plain r²SCAN's. The spectrum is of independent electrons on a finer mesh, with the empty bands raised by HSE06's shift. Tauc's line is fitted where α is 30,000 to 200,000 per cm, and no gap is given where it ends well below the cells' lowest transitions. The index is at 633 nm, from ε∞ in a finite field, with that spectrum's dispersion.", "check_against_measurements": {"summary": "Against measurements on dense films and bulk glasses of oxides and oxynitrides, this method's mean error, and its root-mean-square error in a change, were: density 1% low and 5% (45 cases); Young's modulus 18% low and 21% (29 cases); index 1% high and 3% (34 cases); dielectric constant κ 3% low and 37% (76 cases); Tauc gap 13% low and 23% (31 cases, and 1 with no value). Over amorphous materials of all sorts, they were 1% high and 2% for 50 bond lengths, and 1% high and 13% for 53 coordination numbers. No formation energy or thermal conductivity was compared.", "properties": {"density": {"bar": "met", "least_change_taken_as_resolved": "12%"}, "Young's modulus": {"bar": "missed, with an error in a change of 21% (23% among films), against a bar of 11% and 64% for predicting no change", "least_change_taken_as_resolved": "26%"}, "refractive index": {"bar": "missed, with an error in a change of 4.1% among films, against a bar of 3.5% and 19% for predicting no change", "least_change_taken_as_resolved": "7%"}, "dielectric constant κ": {"bar": "missed, with an error in a change of 37% (45% among films), against a bar of 15% and 90% for predicting no change", "least_change_taken_as_resolved": "57%"}, "Tauc gap": {"bar": "missed, with an error in a change of 23%, against a bar of 9% and 39% for predicting no change", "least_change_taken_as_resolved": "26%"}, "mean bond length": {"bar": "missed, with an error in a change of 2.7% among films, against a bar of 2% and 22% for predicting no change", "least_change_taken_as_resolved": "4%"}, "mean coordination number": {"bar": "missed, with an error in a change of 13% (15% among films), against a bar of 10% and 69% for predicting no change", "least_change_taken_as_resolved": "17%"}}}, "atoms_in_the_cell": {"Bi": 26, "O": 63, "Ti": 12}, "density_g_per_cm3": 7.73, "youngs_modulus_gpa": 69.992, "mean_coordination": 5.553, "mean_bond_length_angstrom": 2.208, "formation_energy_ev_per_atom": -2.048, "bulk_modulus_gpa": 57.294, "shear_modulus_gpa": 26.995, "hse06_gap_between_levels_at_gamma_ev": 3.392, "failures": ["It gave no response to a field. Its Born charges missed their sum rule by over 0.1 e an atom, as a stalled run's can, and it is left out."], "structure_from_the_learned_potential": {"cubic_cell_side_angstrom": 11.659, "positions_angstrom": {"Bi": [[0.125, 7.318, 0.766], [3.3, 7.272, 10.588], [2.165, 5.66, 5.909], [5.374, 7.398, 6.775], [4.614, 0.331, 4.849], [8.943, 5.801, 10.422], [9.919, 10.69, 2.941], [1.625, 2.234, 4.355], [8.301, 5.38, 6.125], [5.665, 10.874, 8.175], [11.124, 2.121, 11.123], [10.119, 10.035, 10.598], [6.803, 8.382, 10.955], [11.17, 7.576, 8.23], [4.49, 8.031, 2.92], [5.185, 4.074, 4.067], [8.801, 0.698, 7.905], [10.994, 3.147, 6.897], [8.548, 6.989, 2.623], [11.022, 4.628, 3.145], [1.941, 10.687, 2.651], [4.839, 1.584, 1.458], [8.482, 9.15, 6.114], [1.493, 0.253, 8.608], [8.103, 1.986, 4.154], [1.033, 4.793, 9.506]], "O": [[10.672, 7.445, 2.848], [7.133, 4.623, 0.722], [1.54, 8.411, 2.905], [11.464, 1.053, 6.921], [9.084, 1.302, 11.486], [9.304, 5.542, 4.185], [1.721, 3.767, 2.677], [3.339, 0.751, 3.139], [3.738, 6.089, 8.934], [9.0, 2.393, 6.576], [1.572, 7.892, 5.742], [0.543, 5.926, 4.427], [7.109, 3.922, 4.917], [5.557, 6.668, 11.165], [4.457, 0.714, 10.541], [5.091, 9.423, 10.306], [4.317, 7.355, 4.869], [3.379, 10.237, 1.076], [2.521, 10.456, 9.977], [1.117, 10.365, 6.912], [3.03, 10.208, 4.499], [7.12, 6.993, 5.486], [4.15, 2.499, 5.174], [5.708, 9.838, 3.506], [7.075, 0.132, 6.823], [11.195, 3.066, 4.542], [1.844, 3.304, 6.346], [2.835, 2.57, 11.657], [4.498, 3.764, 1.733], [8.923, 2.976, 2.369], [11.345, 2.931, 9.201], [3.949, 9.279, 7.099], [5.03, 2.686, 8.406], [6.746, 1.956, 0.347], [0.618, 0.174, 4.398], [9.648, 11.561, 4.854], [3.573, 0.733, 6.807], [8.445, 10.28, 0.352], [3.271, 5.717, 0.492], [9.474, 3.84, 11.229], [6.738, 9.06, 7.536], [0.812, 4.435, 0.144], [2.598, 2.486, 8.851], [6.596, 5.49, 8.198], [9.523, 7.409, 6.849], [5.52, 6.157, 2.352], [7.998, 0.03, 2.695], [7.244, 11.431, 9.737], [6.055, 11.154, 0.857], [4.237, 4.504, 6.93], [5.993, 2.084, 3.313], [10.646, 5.638, 9.175], [6.582, 8.49, 1.365], [11.559, 0.246, 10.069], [8.482, 9.148, 3.156], [1.1, 6.976, 10.278], [4.853, 4.048, 10.49], [9.705, 8.025, 9.85], [11.337, 9.334, 0.482], [9.697, 6.584, 0.612], [9.807, 10.476, 7.281], [0.764, 5.767, 7.428], [11.124, 9.388, 4.768]], "Ti": [[3.613, 2.642, 7.082], [8.204, 3.089, 0.703], [5.084, 4.721, 8.639], [7.511, 0.226, 11.468], [6.931, 10.152, 2.237], [2.491, 9.43, 6.096], [3.902, 10.659, 11.057], [0.342, 7.876, 4.129], [2.39, 4.084, 0.976], [3.978, 2.445, 10.079], [5.37, 5.248, 0.771], [11.254, 11.192, 5.778]]}}, "structure_relaxed_by_dft": {"cubic_cell_side_angstrom": 11.465, "positions_angstrom": {"Bi": [[10.942, 7.048, 11.42], [3.409, 7.249, 10.353], [1.989, 5.677, 5.774], [5.303, 7.276, 6.854], [4.556, 0.154, 4.632], [8.591, 4.534, 10.302], [9.658, 10.678, 2.704], [1.701, 2.023, 4.173], [8.264, 5.356, 6.171], [5.698, 10.716, 8.13], [10.931, 2.154, 11.13], [10.235, 10.289, 10.458], [7.2, 8.024, 10.671], [11.109, 7.923, 7.667], [4.086, 8.075, 2.947], [5.253, 4.227, 4.245], [8.987, 0.618, 7.934], [11.076, 3.032, 6.782], [8.15, 6.858, 2.524], [10.643, 4.389, 3.075], [1.592, 10.34, 1.898], [4.783, 1.83, 1.423], [8.288, 9.229, 5.846], [1.79, 0.096, 8.303], [7.838, 1.701, 4.728], [0.971, 4.9, 9.342]], "O": [[10.351, 7.181, 2.549], [6.905, 4.606, 1.276], [1.441, 8.401, 2.773], [0.025, 0.939, 6.703], [9.457, 0.684, 0.198], [9.067, 5.443, 4.17], [1.448, 3.376, 2.48], [3.493, 0.812, 2.863], [3.591, 5.809, 8.774], [8.995, 2.32, 6.497], [1.23, 7.74, 5.629], [0.573, 5.802, 4.128], [6.99, 3.742, 5.313], [5.57, 6.464, 10.935], [4.41, 0.725, 10.307], [5.285, 9.318, 9.967], [3.813, 7.513, 5.08], [3.431, 9.607, 1.021], [2.674, 10.224, 9.945], [1.14, 10.072, 6.517], [3.038, 10.086, 4.351], [6.816, 6.73, 5.409], [4.216, 2.477, 4.943], [5.562, 9.632, 3.445], [7.318, 11.443, 6.741], [11.173, 3.039, 4.662], [1.898, 3.282, 6.184], [2.64, 2.718, 11.328], [4.139, 3.893, 1.818], [8.923, 2.679, 3.085], [9.802, 2.843, 9.472], [3.832, 9.28, 7.11], [4.948, 2.629, 8.211], [7.051, 1.992, 0.313], [0.509, 0.068, 3.972], [9.395, 11.403, 4.734], [3.462, 0.739, 6.508], [8.31, 9.864, 0.231], [3.229, 5.81, 0.524], [9.303, 3.646, 0.648], [6.695, 8.901, 7.452], [0.764, 4.751, 0.199], [2.509, 2.291, 8.559], [6.537, 5.484, 8.159], [9.334, 7.431, 6.619], [5.293, 6.281, 2.469], [7.711, 0.071, 2.31], [7.352, 11.449, 9.609], [5.86, 10.984, 0.682], [4.338, 4.47, 6.669], [6.21, 2.563, 2.922], [10.399, 5.537, 9.787], [6.422, 8.318, 1.175], [0.213, 0.567, 9.766], [8.249, 9.054, 3.044], [1.258, 6.933, 9.828], [4.883, 3.885, 10.336], [10.117, 8.178, 9.722], [11.455, 9.546, 0.553], [8.684, 6.622, 0.289], [9.881, 10.144, 7.069], [0.419, 5.724, 7.297], [10.727, 9.174, 4.535]], "Ti": [[3.612, 2.64, 6.807], [7.757, 3.037, 1.655], [5.047, 4.596, 8.522], [7.523, 0.204, 11.429], [6.736, 9.876, 2.079], [2.628, 9.069, 5.807], [4.154, 10.389, 10.934], [0.12, 7.69, 3.82], [2.282, 4.115, 0.992], [3.856, 2.38, 9.862], [5.163, 5.353, 0.918], [11.191, 10.893, 5.523]]}}, "run_times": ["melt and quench on the learned potential PET-MAD-S 1.6 (with VASP's single points, to correct its pressure), 6 runs (96 to 101 atoms): 4,546 to 8,954 s each on 4 vCPUs (AMD EPYC, Intel Xeon).", "r²SCAN+rVV10 relaxation in VASP, 6 runs (96 to 101 atoms): 1,203 to 2,803 s each on 16 vCPUs (AMD EPYC, Intel Xeon).", "r²SCAN response to a field in VASP, 3 runs (96 to 101 atoms): 1,003 to 2,282 s each on 16 vCPUs (AMD EPYC, Intel Xeon).", "r²SCAN response to a field in VASP (again, by damped steps, as the Born charges had missed their sum rule), 2 runs (96 to 101 atoms): 2,536 to 2,795 s each on 16 vCPUs (AMD EPYC).", "r²SCAN+rVV10 force constants in VASP (101 atoms): 1,622 s on 16 vCPUs (Intel Xeon).", "r²SCAN+rVV10 elastic constants in VASP, 6 runs (96 to 101 atoms): 1,454 to 3,145 s each on 16 vCPUs (AMD EPYC).", "HSE06 levels in VASP, 4 runs (96 to 101 atoms): 270 to 385 s each on 16 vCPUs (AMD EPYC, Intel Xeon).", "r²SCAN optical spectrum in VASP, 4 runs (96 to 101 atoms): 720 to 1,417 s each on 16 vCPUs (AMD EPYC).", "r²SCAN response to a field in VASP, with no result: 6,125 s on 16 vCPUs (Intel Xeon).", "r²SCAN response to a field in VASP (again, by damped steps, as the Born charges had missed their sum rule), with no result: 1,749 s on 16 vCPUs (Intel Xeon)."]}